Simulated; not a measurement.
{"kind": "the pinning of a ferroelectric domain wall by a point defect", "material": "Hf₀.₅Zr₀.₅O₂ (ordered, in planes that alternate along c)", "phase": "the polar orthorhombic phase (Pca2₁), with its long axis a, its polar and spacer layers of oxygen stacked along b, and its polar axis c. Its non-polar parent is taken as the cubic fluorite", "condition": "on its own relaxed lattice", "wall": "180° wall on (010), with the tetragonal pattern reversed and the polar layers in register, which is locally Pbca", "domains": "B is A under the operation (a,b,−c) about a cation's site of the cubic fluorite. The tetragonal pattern is the oxygen columns' alternating shift along a.", "route": "As the wall moves, the threefold oxygens pass through the cations' plane, into the next tetrahedron along c. A layer that is half switched shears towards the monoclinic phase, and isn't counted as a form of this wall.", "defect": "Sr in place of Hf paired with a vacancy of O, neutral", "site": "at (0, 0, 0) and (0.25, −0.25, 0.25) of the non-polar parent's cell. The oxygen's site has 3 cation neighbours in A and 3 in B", "method": "Plane-wave PAW DFT at 0 K, with no applied field and no zero-point energy, in our DFT code, whose builds are named with the runs below. The main method is r²SCAN+rVV10, on whose forces the structures were relaxed. The periodic cell has 168 sites and two walls, and is 35 Å long. Its vectors are held at the clean cell's, midway through a step. The defect repeats every 7.3 Å along the wall, one to 53 Å², and every energy is for that area. One wall was put at 4 places, 5.0 Å apart. At each, the defect began on its own site, wherever the switching had carried that, and its diffusion wasn't searched. Deep in a domain the defect lies 12.0 Å or more from either wall. Each time DFT relaxed it, the learned potential PET-MAD then relaxed 11 shaken copies, and DFT tried the lowest other forms that it found, and those from the wall's other places, if any. PET-MAD also relaxed up to 22 starts each time with one nearby oxygen moved by about 1 Å. DFT tried up to three low forms from those, and any like forms from the other places, short of a hop, which lowered none of the structures. Switching carries one part of the defect along, and a wall that leaves it behind wasn't calculated. A wall's stated distance leaves out any slide or lean of under a fifth of a step. At its lowest place, the host's moves and any empty site count from a clean cell whose wall lies only about there, which can shift them by 0.1 Å or more. A climbing elastic band joins each place to the next. It began on the clean wall's path, and on another too where PET-MAD found a lower one from other orders of the moving rows. The values in r²SCAN, PBEsol, LDA and HSE06 are single points on the main method's structures, stretched to each one's own lattice, which tend to agree better than separate relaxations would. Our DFT code's energies are on a shifted 2×2×1 k-mesh, at a cutoff of 540 eV (510 in HSE06). Its search for lower electronic states was on for each of those points, which were closed shells, without spin.", "numerical_checks": "For 55 cases in AlN, GaN and ZnO, a cell of 1.5 or 2 times the area, with longer columns, changed 54 bindings by 0.012 eV on average (7% of their mean size, and 0.15 eV at most, though some under 0.04 eV rose by half or more), and one by 0.22 eV, or 46% (GaN's N vacancy with a charge of +3, which took another form in the wider cell). But the barrier through the defect, less the clean wall's, fell in 46 of the 47 that have one, on average by about 100% of its mean size, and in nine enough to change its sign. For three defects in PbTiO₃, at 2.25 times the area, those two changes were 27% and 87%. For six at HfO₂'s Pbca wall, at twice the area, they were 7% and 104%, and for a charged vacancy the second changed sign. At another of HfO₂'s (010) walls three bindings fell by 8 to 38%, most for a charged vacancy that had held the wall partway through a step. So barriers, and such bindings, hold only for the cell that is named. Other walls of fluorites, and the niobates, hadn't been compared so. In 16 cases VASP's bindings on the same structures differed by 4% on average. Three times as many shaken copies changed none of 15 defects in AlN, HfO₂ and PbTiO₃ by over 1 meV, but shakes can miss a lower form altogether. Only fluorites can have had such starts, and the method says if they did. ", "series": ["The 180° wall on (010), with the tetragonal pattern reversed and the polar layers in register, which is locally Pbca, moving so that the threefold oxygens pass through the cations' plane, into the next tetrahedron along c, in Hf₀.₅Zr₀.₅O₂ (ordered, in planes that alternate along c), on its own relaxed lattice, with a defect at (0, 0, 0) and (0.25, −0.25, 0.25) of the non-polar parent's cell, in a supercell of 168 sites, changing the defect", "The 180° wall on (010), with the tetragonal pattern reversed and the polar layers in register, which is locally Pbca, moving so that the threefold oxygens pass through the cations' plane, into the next tetrahedron along c, with Sr in place of a cation paired with a vacancy of O, neutral, at (0, 0, 0) and (0.25, −0.25, 0.25) of the non-polar parent's cell, in a supercell of 168 sites, changing the crystal"], "lab_check": "No measured wall energy, barrier or binding energy was found for HfO₂ or ZrO₂, so these values are unchecked. Of the first twelve 180° walls calculated in Hf₀.₅Zr₀.₅O₂, the main method's lowest is the one that is locally Pbca, which is the one that has been imaged (PMC8814215). That is a weak test, since earlier calculations agree. A preprint's line scans find more La at two of HfO₂'s walls than in the domains (arXiv:2603.15041), and our mark, set beforehand, was that La paired with a vacancy binds by over 0.05 eV at more than half of the walls. It does so at four of the six that were calculated, one of them by only 0.07 eV, and the other two give no binding, since the vacancy hops. That too is weak, as it tests only a sign, and our rule for telling a hop was settled after those runs.", "frame": "The wall lies in the xy plane, with the domain A above it and B below, and a step moves it upwards, so that B grows. From the non-polar parent, A's cations are shifted against its anions towards +x, and B's towards −x, and at a 90° wall both towards +z as well. A row is a line of atoms along x.", "meanings": "The binding energy is how far the lowest of the wall's places lies below the defect deep in the domain that it prefers. It's about zero or negative for a defect that repels the wall. It's counted from the named site, and another may be far lower even in a domain. The highest climb is the largest rise from any place to a later one as the wall passes, where steps beyond those calculated are taken to have the clean barrier.", "clean_wall's_barrier_eV": {"r²SCAN+rVV10": 0.743, "r²SCAN": 0.774, "PBEsol": 0.729, "LDA": 0.766, "HSE06": 0.849}, "as_the_wall_passes": {"states": ["defect deep in A", "wall 8.2 Å below the pair's middle", "top of band 1", "wall 3.2 Å below the pair's middle", "top of band 2", "wall 1.9 Å above the pair's middle", "top of band 3", "wall 6.9 Å above the pair's middle", "defect deep in B"]}, "in_r²SCAN+rVV10": {"clean_wall_energy_mJ_per_m2": -31, "single_domain": {"lattice_Å": {"a": 5.251, "b": 5.039, "c": 5.063}, "change_of_polarisation_as_the_wall_passes_by_Berry_phases_µC_per_cm2": 134.4}, "deep_in_A": {"Sr in place of Hf": {"distances_to_the_nearest_counter_ions_Å": [2.24, 2.29, 2.38, 2.43, 2.43, 2.45, 3.16, 3.26], "Bader_charge": 1.57}, "a vacancy of O": {"distances_of_the_nearest_counter_ions_from_the_empty_site_Å": [2.09, 2.34, 2.44, 3.26]}, "from_the_first_part_to_the_second_Å": [0.64, 1.75, -0.95], "furthest_move_of_a_host_atom": "Hf, by 0.30 Å"}, "deep_in_B": {"Sr in place of Hf": {"distances_to_the_nearest_counter_ions_Å": [2.24, 2.29, 2.38, 2.43, 2.43, 2.45, 3.16, 3.27], "Bader_charge": 1.57}, "a vacancy of O": {"distances_of_the_nearest_counter_ions_from_the_empty_site_Å": [2.1, 2.34, 2.44, 3.26]}, "from_the_first_part_to_the_second_Å": [-0.63, 1.76, -0.95], "furthest_move_of_a_host_atom": "Hf, by 0.30 Å"}, "at_the_lowest_of_the_wall's_places": {"Sr in place of Hf": {"distances_to_the_nearest_counter_ions_Å": [2.25, 2.28, 2.38, 2.42, 2.42, 2.48, 3.13, 3.31], "Bader_charge": 1.57}, "a vacancy of O": {"distances_of_the_nearest_counter_ions_from_the_empty_site_Å": [2.1, 2.34, 2.46, 3.32]}, "from_the_first_part_to_the_second_Å": [0.59, 1.8, -0.92], "furthest_move_of_a_host_atom": "O, by 0.33 Å"}}, "from_the_last_filled_level_to_the_first_empty_one_on_the_k-mesh_deep_in_A_deep_in_B_and_at_the_lowest_place_eV": {"r²SCAN+rVV10": [3.66, 3.67, 3.64], "HSE06": [4.8, 4.8, 4.78], "with_the_walls_and_no_defect": {"r²SCAN+rVV10": 4.6, "HSE06": 5.72}}, "structure_in_r²SCAN+rVV10": {"about": "The atoms within 3.9 Å of the first-named part of the defect at the lowest of the wall's places, in Å from it.", "atoms": ["Sr 0.000 0.000 0.000", "O 0.617 -0.836 -1.994", "O -1.297 -1.459 1.186", "O 1.355 1.278 1.483", "O 1.310 -1.649 1.194", "O -1.347 1.343 1.502", "O -2.230 0.553 -0.937", "O 2.954 0.536 -0.885", "O -1.935 -2.099 -1.669", "Zr -2.602 2.306 0.107", "Zr 2.512 -0.301 2.426", "Zr -2.529 -0.282 2.447", "O 0.417 -3.411 -0.889", "Hf 0.001 2.666 2.406", "Zr 2.697 2.373 0.211", "O 0.673 -0.825 3.438", "Hf 0.009 -2.617 2.483", "Zr 2.454 -0.342 -2.643", "Zr -2.366 -2.878 0.211", "Zr -2.627 -0.348 -2.642", "Hf -0.090 -2.603 -2.695", "Zr 2.461 -2.945 0.107"]}, "run_times": ["r²SCAN+rVV10 relaxation of the unit cell in our DFT code, with starts or steps proposed by the learned potential PET-MAD, and its Berry phases (12 atoms): 55 s on 8 vCPUs (AMD EPYC).", "r²SCAN+rVV10 relaxations and elastic bands of a clean wall in our DFT code, with starts or steps proposed by the learned potential PET-MAD (84 atoms): 2,424 s on 8 vCPUs (AMD EPYC).", "r²SCAN+rVV10 single points in our DFT code, with a search for lower electronic states (84 atoms): 437 s on 8 vCPUs (AMD EPYC).", "r²SCAN+rVV10 relaxations and elastic bands of the clean wall in the defect's cell, in our DFT code, with starts or steps proposed by the learned potential PET-MAD (168 atoms): 2,375 s on 16 vCPUs (AMD EPYC).", "r²SCAN+rVV10 relaxations of the defect with the wall at one place, in our DFT code, with starts or steps proposed by the learned potential PET-MAD, 6 runs (167 atoms): 230 to 1,039 s each on 16 vCPUs (AMD EPYC, Intel Xeon).", "r²SCAN+rVV10 relaxations in our DFT code, where the defect's forms at the wall's places differed, from each other's: 11 s on 16 vCPUs (AMD EPYC).", "a search by the learned potential PET-MAD for forms of the defect with one anion moved far, and r²SCAN+rVV10 relaxations in our DFT code of any low ones, 6 runs: 105 to 647 s each on 16 vCPUs (AMD EPYC 9R45, Intel Xeon, Intel Xeon 6975P-C).", "r²SCAN+rVV10 elastic bands of one step of the wall, in our DFT code, with starts or steps proposed by the learned potential PET-MAD, 3 runs (167 atoms): 892 to 1,957 s each on 16 vCPUs (AMD EPYC, AMD EPYC 9755).", "r²SCAN+rVV10 single points in our DFT code, with a search for lower electronic states, 2 runs (167 to 168 atoms): 890 to 1,954 s each on 16 vCPUs (AMD EPYC).", "r²SCAN relaxation of the unit cell in our DFT code, with starts or steps proposed by the learned potential PET-MAD, and its Berry phases (12 atoms): 61 s on 8 vCPUs (AMD EPYC).", "r²SCAN single points in our DFT code, with a search for lower electronic states, 2 runs (167 to 168 atoms): 510 to 3,950 s each on 16 vCPUs (AMD EPYC, Intel Xeon).", "PBEsol relaxation of the unit cell in our DFT code, with starts or steps proposed by the learned potential PET-MAD, and its Berry phases (12 atoms): 62 s on 8 vCPUs (AMD EPYC).", "PBEsol single points in our DFT code, with a search for lower electronic states, 2 runs (167 to 168 atoms): 117 to 816 s each on 16 vCPUs (AMD EPYC, Intel Xeon).", "LDA relaxation of the unit cell in our DFT code, with starts or steps proposed by the learned potential PET-MAD, and its Berry phases (12 atoms): 55 s on 8 vCPUs (AMD EPYC).", "LDA single points in our DFT code, with a search for lower electronic states, 2 runs (167 to 168 atoms): 130 to 651 s each on 16 vCPUs (AMD EPYC, AMD EPYC 9755).", "HSE06 relaxation of the unit cell in our DFT code, with starts or steps proposed by the learned potential PET-MAD (12 atoms): 60 s on 8 vCPUs (AMD EPYC).", "HSE06 single points in our DFT code, with a search for lower electronic states (168 atoms): 93 s on one H200.", "HSE06 single points in our DFT code, with a search for lower electronic states (167 atoms): 10,670 s on 16 vCPUs (AMD EPYC)."]}